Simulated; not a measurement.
{"what": "the Ti 2p and N 1s XPS lines at a defect", "defect": "a vacancy of N", "place": "4.2 Å inside the electrode from interface 1", "stack": "monoclinic HfO₂(010) between TiN(001) electrodes", "series": ["XPS lines: A vacancy of N, in a stack of monoclinic HfO₂(010) between TiN(001) electrodes, by its depth"], "model": "The clean cell has 288 atoms and an area of 107 Å², with sides of 10.6 and 10.7 Å. It repeats the electrode and the oxide with no vacuum, so it's a shorted capacitor with two interfaces, whose outer planes of metal are 21.5 Å apart. The electrode is 5 atomic planes of rock-salt TiN(001). It's strained by +2.5% and −3.0% in the plane, to fit the oxide, which has r²SCAN's lattice. The oxide has its exact formula, with no further oxygen for the electrode. From interface 1 to 2, its planes of 8 cations have 12, 12, 16, 16, 16, 16, 13 and 11 O atoms before, between and after them. The electrode has drawn O outwards, so that the oxide's outer layers are rebuilt and have O vacancies of their own. The learned potential PET-MAD annealed its faces from 2200 K, with springs that kept the electrode whole and the layers from mixing. r²SCAN took the lowest of 3 such stacks, tried 14 local disturbances on it (none of the last round lowered it by over 0.06 eV), and relaxed its atoms and period. It is one model, and a real interface has many structures. ", "method": "XPS binding energies by ΔSCF in VASP 6.6.1, with plane waves to 420 eV and PAW potentials, in the meta-GGA r²SCAN, the meta-GGA LAK and the GGA PBEsol, each self-consistent. A binding energy is the total energy with one core electron taken from one atom, less the ground state's, with the atoms held. The valence electrons relax about the hole. The hole is spherical and has no spin, and the other core electrons are frozen, so there are no multiplets, spin–orbit splittings, satellites or widths. The structures were relaxed beforehand in our DFT code's r²SCAN. The runs have the one k-point (¼, ¼, 0), 0.2 eV of Gaussian smearing and no spin. The electron goes to the Fermi level, so the cell stays neutral. The hole's periodic images are removed by this study's own model of a Gaussian charge between grounded plates, with the oxide's calculated optical permittivity. The metal's electrons screen the hole, partly on its own atom, whose gain is counted in the bands within about 1 eV of the Fermi level. Holes are made only in the metal and within about 5.5 Å of it, since in so small a cell a further one and its images can pull the oxide's conduction band down to the Fermi level. The defect has the lowest form that a search found near its site, from starts that were built by rule or proposed by learned potentials. It's named as it was built, and its bonds show what it became. Only a few of the added and near atoms have a hole. Most near ones were picked for a bond to an added atom or for the largest change of their potential in our DFT code, so they aren't typical. The Fermi level sets its charge. Its own images are removed by that model too, with the static permittivity and a charge that is fitted to the far atoms' levels. The PAW files are Hf_sv_GW, N, O and Ti_sv. Where mixing didn't settle, a run went on by direct minimisation, and any error from FEXCP is that first try's.", "known_errors": "Against measurements, this study's HSE06 values (r²SCAN's at metals) were off on average by 0.32 eV (28.4%) in 55 shifts of atoms at interfaces or defects (with the right sign in 50 of the 51 of 0.3 eV or more), 0.33 eV (12.1%) in 16 shifts between layers (with the right sign in 16 of the 16 of 0.3 eV or more) and 0.42 eV (42% of a typical shift of 1 eV) in 38 lines counted from another element's or from a metal's Fermi level. Our marks are 25% with nine right signs in ten for each of the first two groups, and 0.5 eV for the third. By those, the first misses. Without GeO₂'s values, whose miss led us to change Ge's PAW file, the first group was 0.29 eV (26.6%) off, and the first misses. 49 more measured values have no calculated one. A measured peak's assignment to a bonding is itself often inferred, and some were measured on another shell, as Ga's and Ge's 3d. As a test of the frozen core, HSE06's shifts between gas molecules were set against all-electron ΔSCF in PySCF: Ti 2p was, in one shift, 0.29 eV (7%) too large; N 1s was, on average over 5 shifts, 0.07 eV (2%) off. The oxide's binding energies include this model's interface dipole, and are probably too high: against 18 measurements, such stacks' barriers for electrons in our DFT code's HSE06 were 0.8 eV off on average (25%) with oxidised interfaces and 1.3 eV (42%) with stoichiometric ones, mostly too low. In r²SCAN, in two stacks on Ru, a 4 × 4 mesh of k-points lowered the metal's line by 0.12 to 0.13 eV, which can be most of a metal atom's shift, and six of the oxide's by up to 0.06 eV (6% of a shift of 1 eV). In four stacks, twice the area moved eight of the oxide's lines by −0.07 to +0.12 eV. It raised most those whose hole draws part of an electron into the oxide, as happens where the barrier is low. ", "notes": ["The electrode has drawn O outwards, so that the oxide's outer layers are rebuilt and have O vacancies of their own. "], "conventions": "A shift is positive where the binding energy is higher, and counts from a layer's mean line in the clean stack: Ti 2p and N 1s from that of the electrode. A mean line is that of the layer's regular inner atoms, with their mean initial state and the mean screening of up to three of them. In the oxide they are those 3 to 5.5 Å from the metal, which screens them more than it would a thick film, and so unevenly that this zero is uncertain by a few tenths of an eV. A shift's initial-state part is that of the core's Kohn–Sham level in the ground state, and its final-state part is the rest, which comes from how the hole is screened. Each binding energy is calculated as a difference from the same line in a gas, and put on an absolute scale by the measured Ti 2p₃/₂ at 465.4 eV in TiCl₄ (as given in Kahk, Faraday Discuss., 236, 364, 2022) and N 1s at 405.56 eV in NH₃ (as given in Huang, J. Chem. Theory Comput., 20, 7990, 2024). A shift uses no measured value. Bader charges are our DFT code's, in r²SCAN, without the hole. Atoms keep their numbers in the clean stack. A depth counts from the plane that divides two layers, which an interface's own atoms can lie on either side of. Added atoms follow the last. A change is an atom's binding energy with the defect, less its own in the clean stack. Places in Å count from the defect's centre, with z across the layers.", "mean_lines_of_the_clean_stack": [{"line": "Ti 2p", "layer": "electrode", "inner_atoms": 12, "of_which_a_hole_counts_in_the_mean": 1, "shift_eV": "the zero", "Ti 2p₃/₂ binding energy from the Fermi level, eV": {"r²SCAN": 455.09, "LAK": 454.97, "PBEsol": 455.52}, "standard_deviation_of_their_initial_state_shifts_in_PBEsol_eV": 0.02}, {"line": "N 1s", "layer": "electrode", "inner_atoms": 12, "of_which_a_hole_counts_in_the_mean": 1, "shift_eV": "the zero", "N 1s binding energy from the Fermi level, eV": {"r²SCAN": 397.03, "LAK": 396.97, "PBEsol": 397.26}, "standard_deviation_of_their_initial_state_shifts_in_PBEsol_eV": 0.03}], "the_same_atoms_in_the_clean_stack": [{"atom": "Ti93", "place": "2.1 Å into the electrode from the electrode's outer plane at interface 1", "bonds_angstrom": {"N81": 2.086, "N60": 2.106, "N80": 2.108, "N108": 2.117, "N89": 2.119, "N90": 2.125}, "bader_charge": 1.82, "Ti 2p shift, eV": {"r²SCAN": -0.19, "LAK": -0.2, "PBEsol": -0.18}, "parts_of_PBEsol's_shift_eV": {"initial_state": -0.19, "final_state": 0.01}, "Ti 2p₃/₂ binding energy from the Fermi level, eV": {"r²SCAN": 454.9, "LAK": 454.77, "PBEsol": 455.34}}, {"atom": "N81", "place": "2.1 Å into the electrode from the electrode's outer plane at interface 1", "bonds_angstrom": {"Ti93": 2.086, "Ti87": 2.086, "Ti86": 2.101, "Ti94": 2.102, "Ti65": 2.181, "Ti113": 2.229}, "bader_charge": -1.82, "N 1s shift, eV": {"r²SCAN": 0.03, "LAK": 0.02, "PBEsol": 0.03}, "parts_of_PBEsol's_shift_eV": {"initial_state": 0.02, "final_state": 0.01}, "N 1s binding energy from the Fermi level, eV": {"r²SCAN": 397.06, "LAK": 396.99, "PBEsol": 397.29}}], "with_the_defect": [{"place": "4.2 Å into the electrode from the electrode's outer plane at interface 1", "atoms_with_a_hole": [{"atom": "Ti93", "which": "2.2 Å from the defect's centre", "place": "2.1 Å into the electrode from the electrode's outer plane at interface 1", "bonds_angstrom": {"N108": 2.064, "N81": 2.085, "N80": 2.098, "N89": 2.107, "N90": 2.12}, "bader_charge": 1.56, "Ti 2p shift, eV": {"r²SCAN": -0.38, "LAK": -0.37, "PBEsol": -0.38}, "parts_of_PBEsol's_shift_eV": {"initial_state": -0.45, "final_state": 0.07}, "Ti 2p₃/₂ binding energy from the Fermi level, eV": {"r²SCAN": 454.71, "LAK": 454.6, "PBEsol": 455.14}, "change_eV": {"r²SCAN": -0.19, "LAK": -0.17, "PBEsol": -0.2}, "parts_of_PBEsol's_change_eV": {"initial_state": -0.26, "final_state": 0.06}}, {"atom": "N81", "which": "3.0 Å from the defect's centre", "place": "2.1 Å into the electrode from the electrode's outer plane at interface 1", "bonds_angstrom": {"Ti87": 2.077, "Ti94": 2.085, "Ti93": 2.085, "Ti86": 2.095, "Ti65": 2.165, "Ti113": 2.197}, "bader_charge": -1.85, "N 1s shift, eV": {"r²SCAN": 0.15, "LAK": 0.14, "PBEsol": 0.15}, "parts_of_PBEsol's_shift_eV": {"initial_state": 0.1, "final_state": 0.05}, "N 1s binding energy from the Fermi level, eV": {"r²SCAN": 397.18, "LAK": 397.11, "PBEsol": 397.41}, "change_eV": {"r²SCAN": 0.12, "LAK": 0.12, "PBEsol": 0.12}, "parts_of_PBEsol's_change_eV": {"initial_state": 0.08, "final_state": 0.04}}], "near_atoms_angstrom": {"Ti65": [-2.12, 0.44, -0.01], "Ti93": [-0.01, 0.01, 2.17], "Ti71": [2.13, -0.44, -0.01], "Ti45": [0.0, 0.01, -2.18], "Ti64": [0.32, 2.18, 0.0], "Ti72": [-0.31, -2.19, 0.02], "N59": [2.36, 1.67, 0.01], "N61": [-2.36, -1.68, 0.0], "N89": [2.05, -0.42, 2.08], "N41": [2.04, -0.41, -2.11], "N33": [-2.04, 0.42, -2.11], "N42": [-0.31, -2.1, -2.09], "N80": [0.3, 2.08, 2.12], "N90": [-0.3, -2.09, 2.13], "N32": [0.31, 2.1, -2.13], "N81": [-2.06, 0.42, 2.15], "N53": [-1.74, 2.51, 0.0]}, "PBEsol's initial-state changes of the near atoms' lines, with no hole, eV": {"Ti65 2p": -0.27, "Ti93 2p": -0.26, "Ti71 2p": -0.3, "Ti45 2p": -0.25, "Ti64 2p": -0.3, "Ti72 2p": -0.31, "N59 1s": 0.06, "N61 1s": 0.08, "N89 1s": 0.05, "N41 1s": 0.04, "N33 1s": 0.03, "N42 1s": 0.06, "N80 1s": 0.04, "N90 1s": 0.04, "N32 1s": 0.04, "N81 1s": 0.08, "N53 1s": 0.0}}], "agreement_of_the_functionals_on_the_changes": {"margin": 0.1, "all methods": {"on_each_atom's_sign": {"agree": 2, "disagree": 0}, "on_each_pair's_order": {"agree": 1, "disagree": 0}}, "LAK against r²SCAN": {"on_each_atom's_sign": {"agree": 2, "disagree": 0}, "on_each_pair's_order": {"agree": 1, "disagree": 0}, "mean_difference": 0.01, "mean_absolute_difference_as_percent_of_the_mean_size": 6.5, "mean_absolute_difference_in_changes_between_atoms_as_percent_of_their_mean_size": 6.5}, "PBEsol against r²SCAN": {"on_each_atom's_sign": {"agree": 2, "disagree": 0}, "on_each_pair's_order": {"agree": 1, "disagree": 0}, "mean_difference": -0.005, "mean_absolute_difference_as_percent_of_the_mean_size": 3.2, "mean_absolute_difference_in_changes_between_atoms_as_percent_of_their_mean_size": 3.2}}, "median minutes for one hole on 32 CPUs, with each functional starting from the last one's orbitals": {"PBEsol": 16.6, "r²SCAN": 15.6, "LAK": 21.4}, "run_times": ["single points of the ground state in VASP, in PBEsol, then r²SCAN, then LAK, 2 runs (287 to 288 atoms): 3,028 to 6,211 s each on 32 vCPUs (AMD EPYC).", "single points with a core hole in VASP, in PBEsol, then r²SCAN, then LAK, 6 runs (287 to 288 atoms): 1,625 to 18,322 s each on 32 vCPUs (AMD EPYC)."]}